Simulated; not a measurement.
{"series": "Exchange of X in BX3 with HF, in the gas", "what_changes": "the ligand X", "about": "These values are gathered from the members' own records, and the series may have further members that aren't given here. A pair of members is compared in the methods that have both. The methods disagree on it if two put it in opposite orders, each by more than any stated margin, and it's otherwise too close to tell if one is within that margin. Signs are counted likewise. A percentage is null where the mean size is within the margin. Agreement between methods doesn't show that they're right.", "quantities": [{"quantity": "the reaction's enthalpy at 298 K, in kJ/mol", "methods_and_checks": ["Single points, in Gaussian bases, on PBE0-D3(BJ) structures, with shared vibrational and spin–orbit terms. CCSD(T) is in a triple-zeta basis, with MP2's correction to quadruple zeta. A member may never have been made. The check that follows covers only the members that are marked as within it. On 30 measured exchange enthalpies (nearly all the mean, per ligand, of replacing all of a centre's halides, methyls or hydrides with HF or water), ωB97M-V is off by a mean of 5 kJ/mol (11%), and passes the marks that were set beforehand."], "members": [{"member": "BH3 (X = H)", "note": "It's within the check.", "ωB97M-V": -136.0, "PBE0-D3(BJ)": -132.5, "r²SCAN-D4": -143.2, "ωB97M(2)": -135.4, "CCSD(T)": -134.2}, {"member": "BMe3 (X = Me)", "note": "It's within the check.", "ωB97M-V": -150.2, "PBE0-D3(BJ)": -144.0, "r²SCAN-D4": -154.3, "ωB97M(2)": -150.5, "CCSD(T)": -148.9}, {"member": "BEt3 (X = Et)", "note": "It's within the check.", "ωB97M-V": -147.2, "PBE0-D3(BJ)": -141.8, "r²SCAN-D4": -151.9, "ωB97M(2)": -147.7, "CCSD(T)": -145.6}, {"member": "BCl3 (X = Cl)", "note": "It's within the check.", "ωB97M-V": -61.4, "PBE0-D3(BJ)": -54.4, "r²SCAN-D4": -61.6, "ωB97M(2)": -59.4, "CCSD(T)": -58.9}, {"member": "BBr3 (X = Br)", "note": "It's within the check.", "ωB97M-V": -71.8, "PBE0-D3(BJ)": -62.0, "r²SCAN-D4": -71.3, "ωB97M(2)": -66.1, "CCSD(T)": -64.3}, {"member": "B(NEtMe)3 (X = NEtMe, ethylmethylamido)", "ωB97M-V": -64.1, "PBE0-D3(BJ)": -61.4, "r²SCAN-D4": -69.2, "ωB97M(2)": -62.3, "CCSD(T)": -60.5}, {"member": "B(NEt2)3 (X = NEt2, diethylamido)", "ωB97M-V": -70.8, "PBE0-D3(BJ)": -68.2, "r²SCAN-D4": -77.0, "ωB97M(2)": -69.3, "CCSD(T)": -67.4}, {"member": "B(OMe)3 (X = OMe, methoxo)", "ωB97M-V": -11.7, "PBE0-D3(BJ)": -11.9, "r²SCAN-D4": -14.3, "ωB97M(2)": -10.0, "CCSD(T)": -8.9}, {"member": "B(OEt)3 (X = OEt, ethoxo)", "ωB97M-V": -11.1, "PBE0-D3(BJ)": -11.6, "r²SCAN-D4": -14.6, "ωB97M(2)": -9.7, "CCSD(T)": -7.9}, {"member": "B(OiPr)3 (X = OiPr, isopropoxo)", "ωB97M-V": -10.1, "PBE0-D3(BJ)": -11.2, "r²SCAN-D4": -14.4, "ωB97M(2)": -8.6, "CCSD(T)": -6.8}, {"member": "B(OtBu)3 (X = OtBu, tert-butoxo)", "ωB97M-V": -18.2, "PBE0-D3(BJ)": -20.0, "r²SCAN-D4": -24.2, "ωB97M(2)": -18.0, "CCSD(T)": -15.8}], "agreement": {"margin": 4.0, "all methods": {"on_each_member's_sign": {"agree": 11, "disagree": 0}, "on_each_pair's_order": {"agree": 48, "disagree": 0, "too_close_to_tell": 7}}, "PBE0-D3(BJ) against ωB97M-V": {"on_each_member's_sign": {"agree": 11, "disagree": 0}, "on_each_pair's_order": {"agree": 48, "disagree": 0, "too_close_to_tell": 7}, "mean_difference": 3.05, "mean_absolute_difference_as_percent_of_the_mean_size": 5.4, "mean_absolute_difference_in_changes_between_members_as_percent_of_their_mean_size": 7.1}, "r²SCAN-D4 against ωB97M-V": {"on_each_member's_sign": {"agree": 11, "disagree": 0}, "on_each_pair's_order": {"agree": 48, "disagree": 0, "too_close_to_tell": 7}, "mean_difference": -3.95, "mean_absolute_difference_as_percent_of_the_mean_size": 5.9, "mean_absolute_difference_in_changes_between_members_as_percent_of_their_mean_size": 4.4}, "ωB97M(2) against ωB97M-V": {"on_each_member's_sign": {"agree": 11, "disagree": 0}, "on_each_pair's_order": {"agree": 48, "disagree": 0, "too_close_to_tell": 7}, "mean_difference": 1.42, "mean_absolute_difference_as_percent_of_the_mean_size": 2.3, "mean_absolute_difference_in_changes_between_members_as_percent_of_their_mean_size": 2.7}, "CCSD(T) against ωB97M-V": {"on_each_member's_sign": {"agree": 11, "disagree": 0}, "on_each_pair's_order": {"agree": 48, "disagree": 0, "too_close_to_tell": 7}, "mean_difference": 3.04, "mean_absolute_difference_as_percent_of_the_mean_size": 4.4, "mean_absolute_difference_in_changes_between_members_as_percent_of_their_mean_size": 2.7}}}, {"quantity": "the saddle point's enthalpy over the separate reactants at 298 K, in kJ/mol", "methods_and_checks": ["Single points, in Gaussian bases, on PBE0-D3(BJ) structures, with shared vibrational and spin–orbit terms. CCSD(T) is in a triple-zeta basis, with MP2's correction to quadruple zeta. A member may never have been made. The check that follows covers only the members that are marked as within it. A check on 9 measured activation energies (of β-hydride elimination from alkyls of B, Al and Ga, and of the decay of SiH4, Si2H6 and GeH4) missed its marks, as only 5 gave a saddle in PBE0. With ωB97M-V added for such saddles, 9 of the same cases give one, and ωB97M-V is off by a mean of 10 kJ/mol (6.3%), and most on Si2H6, whose saddle lies under its products. Its changes between like molecules are 83% off, and too few are clear for a verdict. Any complex of the two reactants isn't calculated here. Where a Lewis acid meets a base such as NH3 or H2O, the barrier from their complex can be higher by 100 kJ/mol or more."], "members": [{"member": "BH3 (X = H)", "ωB97M-V": 34.4, "PBE0-D3(BJ)": 21.5, "r²SCAN-D4": 13.5, "ωB97M(2)": 39.4, "CCSD(T)": 46.3}, {"member": "BMe3 (X = Me)", "ωB97M-V": 71.7, "PBE0-D3(BJ)": 64.2, "r²SCAN-D4": 55.1, "ωB97M(2)": 76.5, "CCSD(T)": 80.5}, {"member": "BEt3 (X = Et)", "ωB97M-V": 73.1, "PBE0-D3(BJ)": 66.7, "r²SCAN-D4": 56.8, "ωB97M(2)": 77.2, "CCSD(T)": 80.6}, {"member": "BCl3 (X = Cl)", "ωB97M-V": 57.3, "PBE0-D3(BJ)": 54.2, "r²SCAN-D4": 45.8, "ωB97M(2)": 65.4, "CCSD(T)": 69.2}, {"member": "BBr3 (X = Br)", "ωB97M-V": 51.3, "PBE0-D3(BJ)": 48.5, "r²SCAN-D4": 40.0, "ωB97M(2)": 59.8, "CCSD(T)": 63.2}, {"member": "B(NEtMe)3 (X = NEtMe, ethylmethylamido)", "ωB97M-V": 40.1, "PBE0-D3(BJ)": 44.9, "r²SCAN-D4": 33.6, "ωB97M(2)": 43.3, "CCSD(T)": 48.9}, {"member": "B(NEt2)3 (X = NEt2, diethylamido)", "ωB97M-V": 35.6, "PBE0-D3(BJ)": 40.4, "r²SCAN-D4": 29.9, "ωB97M(2)": 39.8, "CCSD(T)": 45.8}, {"member": "B(OMe)3 (X = OMe, methoxo)", "ωB97M-V": 66.2, "PBE0-D3(BJ)": 65.3, "r²SCAN-D4": 56.6, "ωB97M(2)": 72.0, "CCSD(T)": 75.5}, {"member": "B(OEt)3 (X = OEt, ethoxo)", "ωB97M-V": 64.6, "PBE0-D3(BJ)": 64.9, "r²SCAN-D4": 55.2, "ωB97M(2)": 70.7, "CCSD(T)": 74.6}, {"member": "B(OiPr)3 (X = OiPr, isopropoxo)", "ωB97M-V": 62.2, "PBE0-D3(BJ)": 62.5, "r²SCAN-D4": 52.9, "ωB97M(2)": 68.5, "CCSD(T)": 72.4}, {"member": "B(OtBu)3 (X = OtBu, tert-butoxo)", "ωB97M-V": 62.7, "PBE0-D3(BJ)": 64.0, "r²SCAN-D4": 53.9, "ωB97M(2)": 69.9, "CCSD(T)": 73.9}], "agreement": {"margin": 4.0, "all methods": {"on_each_member's_sign": {"agree": 11, "disagree": 0}, "on_each_pair's_order": {"agree": 35, "disagree": 0, "too_close_to_tell": 20}}, "PBE0-D3(BJ) against ωB97M-V": {"on_each_member's_sign": {"agree": 11, "disagree": 0}, "on_each_pair's_order": {"agree": 39, "disagree": 0, "too_close_to_tell": 16}, "mean_difference": -2.01, "mean_absolute_difference_as_percent_of_the_mean_size": 7.3, "mean_absolute_difference_in_changes_between_members_as_percent_of_their_mean_size": 38.1}, "r²SCAN-D4 against ωB97M-V": {"on_each_member's_sign": {"agree": 11, "disagree": 0}, "on_each_pair's_order": {"agree": 38, "disagree": 0, "too_close_to_tell": 17}, "mean_difference": -11.4, "mean_absolute_difference_as_percent_of_the_mean_size": 20.3, "mean_absolute_difference_in_changes_between_members_as_percent_of_their_mean_size": 32.4}, "ωB97M(2) against ωB97M-V": {"on_each_member's_sign": {"agree": 11, "disagree": 0}, "on_each_pair's_order": {"agree": 44, "disagree": 0, "too_close_to_tell": 11}, "mean_difference": 5.75, "mean_absolute_difference_as_percent_of_the_mean_size": 10.2, "mean_absolute_difference_in_changes_between_members_as_percent_of_their_mean_size": 12.4}, "CCSD(T) against ωB97M-V": {"on_each_member's_sign": {"agree": 11, "disagree": 0}, "on_each_pair's_order": {"agree": 44, "disagree": 0, "too_close_to_tell": 11}, "mean_difference": 10.2, "mean_absolute_difference_as_percent_of_the_mean_size": 18.0, "mean_absolute_difference_in_changes_between_members_as_percent_of_their_mean_size": 10.6}}}]}